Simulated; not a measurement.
{"formula": "AlNbO4", "space_group": "C2/m", "property": "lattice thermal conductivity", "of": {"temperature_K": 600}, "method": {"name": "the phonons' Boltzmann equation with three-phonon, four-phonon and isotope scattering, and wave-like tunnelling between branches, on forces from r²SCAN", "program": "The DFT code, phono3py 4.13 and FourPhonon 1.3, with our own scripts for the force constants", "known_error": "In our test of r²SCAN near 300 K on 44 crystals that are bonded in three dimensions, it lay typically 13% above single crystals' measured values and 50% above polycrystals', and one in ten was off by a factor of 2."}, "notes": ["The crystal is taken as perfectly ordered, and any mixing of its elements on one kind of site, as in a solid solution, would usually lower the conductivity, and greatly if their masses differ widely.", "The conductivity is a mean over directions, for the perfect lattice as it is at 0 K, whether or not that survives to this temperature.", "The force constants were fitted to the forces in 118 randomly displaced supercells, with Born charges found by perturbation theory with r²SCAN.", "The strongest bonds set the cubic forces' share, which says little of a loosely held atom.", "The carriers' medians are weighted by the heat that each mode carries, and that of the free path needn't be the product of the other two. These medians follow whichever modes still carry the heat, so more scattering can raise them.", "Branches are counted from the lowest at each wavevector.", "The phonons' mesh has 910 wavevectors, and a listed mode's share of the heat is that of all its equivalent wavevectors together. The modes nearest Γ also stand for the longer waves that the mesh misses, so their shares, and those of the lowest frequencies, depend on the mesh.", "Tunnelling between branches is in the conductivity, and is left out of the shares of the heat and of the medians. Tunnelling isn't calculated again for any figure in grains, with one isotope or without four-phonon scattering.", "The grains' walls are taken to scatter every phonon.", "Wavevectors q are in the reciprocal axes of the conventional cell.", "The remaining notes are on the crystal's structure and ground state.", "In a wide-gap oxide of Ti, V, Nb, Ta, Mo or W, the gap in r²SCAN is typically 0 to 15% below the measured edge of absorption, by our tests."], "structure": {"cell": {"a": 12.135, "b": 3.766, "c": 6.482, "beta": 107.76}, "sites": [["Al", "4i", 0.2021, 0, 0.3235], ["Nb", "4i", 0.1047, 0, 0.7369], ["O", "4i", 0.0572, 0, 0.3624], ["O", "4i", 0.1409, 0, 0.0265], ["O", "4i", 0.2631, 0, 0.6417], ["O", "4i", 0.3576, 0, 0.2965]], "relaxed_in": "r²SCAN", "starting_structure": "a calculated one from the Materials Project"}, "values": {"conductivity_W_per_m_K": 7.9, "conductivity_by_axis_W_per_m_K": {"a": 6.8, "b": 9.7, "c": 7.2}, "isotopically_pure_conductivity_W_per_m_K": 7.9, "conductivity_in_100_nm_grains_W_per_m_K": 5.4, "lattice_thermal_diffusivity_mm2_per_s": 2.5, "isochoric_heat_capacity_MJ_per_m3_K": 3.17, "heat_carriers": {"median_free_path_nm": 29, "median_speed_km_per_s": 4.0, "median_lifetime_ps": 5.9, "percent_of_heat_capacity_that_carries_half_the_heat": 0.71}, "frequency_below_which_heat_is_carried_cm-1": {"50%": 86, "90%": 306}, "percent_of_heat_by_frequency_cm-1": {"0 to 50": 28, "50 to 100": 31, "100 to 150": 21, "150 to 200": 6, "200 to 250": 2, "250 to 300": 2, "300 to 350": 3, "350 to 400": 2, "400 to 450": 1, "over 450": 5}, "percent_of_heat_by_branch": {"1": 37, "2": 25, "3": 17, "4": 4, "5": 2, "6": 1, "7 to 36": 15}, "modes_that_carry_the_most_heat": [{"branch": 1, "at": "q = (1/5, 0, 0)", "equivalent_wavevectors": 2, "frequency_cm-1": 20, "speed_km_per_s": 3.5, "lifetime_ps": 210, "percent_of_heat": 3.4}, {"branch": 2, "at": "q = (0, 0, 1/7)", "equivalent_wavevectors": 2, "frequency_cm-1": 32, "speed_km_per_s": 4.0, "lifetime_ps": 110, "percent_of_heat": 3.2}, {"branch": 1, "at": "q = (0, 1/13, 0)", "equivalent_wavevectors": 2, "frequency_cm-1": 24, "speed_km_per_s": 3.6, "lifetime_ps": 150, "percent_of_heat": 3.2}, {"branch": 2, "at": "q = (0, 1/13, 0)", "equivalent_wavevectors": 2, "frequency_cm-1": 30, "speed_km_per_s": 4.5, "lifetime_ps": 92, "percent_of_heat": 3.2}, {"branch": 1, "at": "q = (1/5, 0, −1/7)", "equivalent_wavevectors": 2, "frequency_cm-1": 34, "speed_km_per_s": 4.1, "lifetime_ps": 86, "percent_of_heat": 2.6}, {"branch": 1, "at": "q = (0, 1/13, 1/7)", "equivalent_wavevectors": 4, "frequency_cm-1": 40, "speed_km_per_s": 4.0, "lifetime_ps": 38, "percent_of_heat": 1.8}, {"branch": 1, "at": "q = (0, 0, 1/7)", "equivalent_wavevectors": 2, "frequency_cm-1": 30, "speed_km_per_s": 3.8, "lifetime_ps": 62, "percent_of_heat": 1.6}, {"branch": 3, "at": "q = (1/5, 1/13, 0)", "equivalent_wavevectors": 4, "frequency_cm-1": 72, "speed_km_per_s": 7.9, "lifetime_ps": 8.8, "percent_of_heat": 1.5}], "heat_capacity_weighted_anharmonic_linewidth_percent_of_frequency": 3.1, "cubic_forces_at_classical_thermal_displacements_percent_of_harmonic": 17, "four_phonon_percent_of_heat_carrying_phonons_scattering": 7, "tunnelling_percent_of_conductivity": 9}, "ground_state": {"method": "r²SCAN", "program": "dft", "energy_above_hull_meV_per_atom": 0, "magnetic_order": "none"}, "notes_on_the_results": {"notes": ["The conductivity would be 7% higher without four-phonon scattering, and unchanged in the relaxation-time approximation.", "Our own correction for the longest sound waves, which phono3py's mesh samples poorly, gives 13% of the conductivity.", "A separate calculation of its harmonic spectrum, by frozen waves, found no imaginary mode at its own wavevectors."]}, "run_times": {"this_property": ["Drawing of randomly displaced supercells: 2 s on 4 vCPUs (AMD EPYC).", "r²SCAN single point, 88 runs: from 7 s (36 atoms, 2×2×2 k-mesh) to 47 s (60 atoms, 4 k-points) on 4 vCPUs, summing to 22 min.", "r²SCAN single point, 34 runs (60 atoms): from 7 s (8 k-points) to 30 s (9 k-points) on 16 vCPUs, summing to 9.2 min.", "r²SCAN DFPT permittivity and Born charges with their ground state (12 atoms, 72 k-points, 288-point k-mesh for the field's response in a reduced basis): 2.9 min on 4 vCPUs (Intel Xeon 6975P-C).", "phono3py and FourPhonon, phonon Boltzmann transport with three-phonon scattering and randomly sampled four-phonon processes, after a fit of force constants to given forces (12 atoms, 910 three-phonon q-points): 7.5 min on 16 vCPUs (AMD EPYC).", "Together these used 6.1 vCPU-hours."]}}